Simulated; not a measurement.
{"formula": "La4Sn3", "space_group": "I-43d", "property": "band gap", "method": {"name": "HSE06, without phonons or spin–orbit coupling, but for the values that name the coupling", "program": "dft", "known_error": "In our tests HSE06 closed several narrow gaps, of up to 0.3 eV, and an optical one of 0.75 eV. A zero can also be false where the real crystal has a lower symmetry."}, "caution": "The crystal's structure or ground state is in some doubt; see the notes after the results.", "structure": {"cell": {"a": 9.85}, "sites": [["La", "16c", 0.0689, 0.0689, 0.0689], ["Sn", "12a", 0.375, 0, 0.25]], "relaxed_in": "r²SCAN", "starting_structure": "a calculated one, made by putting other elements into a structure from the Materials Project or the Crystallography Open Database and relaxing it with the learned potential PET-OMat"}, "values": {"band_gap_eV": 0.0, "band_gap_with_spin_orbit_eV": 0.0}, "ground_state": {"method": "r²SCAN", "program": "dft", "energy_above_hull_meV_per_atom": 0, "band_gap_eV": 0.0, "band_gap_with_spin_orbit_eV": 0.0, "magnetic_order": "none"}, "notes_on_the_results": {"notes": ["The valence and conduction bands overlap, by at least 0.23 eV.", "When HSE06 is made self-consistent with spin–orbit coupling, any gap is still under 0.05 eV.", "The remaining notes are on the crystal's structure and ground state.", "The ground state's bands, in r²SCAN, touch or overlap only slightly, and that functional can close a real gap.", "Spin–orbit coupling takes the ground state's density of states at the Fermi level from 0.05 to 0.02 per eV per atom."]}, "run_times": {"this_property": ["HSE06 single point with band energies (14 atoms, 32 k-points, bands at 2 k-points): 58 s on 16 vCPUs (AMD EPYC).", "HSE06+SOC single point with band energies (14 atoms, 32 k-points, bands at 1 k-point): 7.5 min on 16 vCPUs (AMD EPYC).", "Together these used 2.3 vCPU-hours."]}}